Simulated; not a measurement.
{"formula": "Y2Ir4GaGe3", "space_group": "P-4m2", "property": "optical response and colour of a metal", "method": {"name": "r²SCAN", "program": "dft", "known_error": "In our tests on 21 metals, its reflectance near 633 nm missed the measured one by 4 percentage points in the median, but by 19 to 28 in copper, TiN and AuAl₂, and in an earlier test by 38 in VN."}, "notes": ["The spectrum is that of independent particles, without local fields or spin–orbit coupling. The free electrons' damping isn't calculated, but taken as 0.1 eV. The transitions between bands are smeared by 0.1 eV, and their lifetimes, which would smooth peaks and dips, are left out.", "A reflectance is a flat surface's at normal incidence, and the colour is that of its mirror reflection in daylight. They and ε are means over polarisations. The film is free-standing and has that mean ε, and the sunlight is AM1.5G. The sphere is far smaller than the wavelength, and a value for a range is a mean over photon energy.", "The lowest plasmon is taken as the first energy at which ε₁ rises through zero with an ε₂ under 2, or under 5 if that zero is sharp. The strongest peak of energy loss can lie far higher. Over 8 eV ε₁ often grazes zero, so the plasmon can be many eV wide, and another zero could have counted. Its energy hasn't been tested against measurement."], "values": {"unscreened_plasma_energy_of_free_electrons_eV": 3.94, "least_unscreened_plasma_energy_over_polarisations_eV": 2.88, "polarisation_of_plasmon_and_onset": "across c", "lowest_plasmon_eV": 19.0, "interband_onset_eV": null, "reflectance_percent": {"450 nm": 47, "550 nm": 48, "633 nm": 53, "650 nm": 54}, "permittivity_at_633_nm": {"ε1": -0.46, "ε2": 16}, "interband_ε2": {"0.5 eV": 45, "0.75 eV": 33, "1 eV": 37, "1.25 eV": 20, "1.5 eV": 22, "2 eV": 15, "3 eV": 11, "5 eV": 7.6}, "plasmonic_quality_−ε1/ε2_at_633_nm": 0.03, "colour_CIELAB": {"L*": 76, "a*": 0, "b*": 2, "C*": 2}, "sunlight_absorbed_by_an_opaque_piece_percent": 45, "daylight_through_a_10_nm_film_percent": 27, "width_of_hyperbolic_range_eV": 0.0, "absorption_of_a_small_sphere_in_water_um2_per_um3": {"400 to 700 nm": 17, "700 to 1350 nm": 6.0}, "mean_interband_ε2_from_800_to_2500_nm": 30}, "structure": {"cell": {"a": 4.162, "c": 10.229}, "sites": [["Y", "2g", 0, 0.5, 0.25], ["Ir", "1a", 0, 0, 0], ["Ir", "1b", 0.5, 0.5, 0], ["Ir", "2g", 0, 0.5, 0.6342], ["Ga", "1c", 0.5, 0.5, 0.5], ["Ge", "1d", 0, 0, 0.5], ["Ge", "2g", 0, 0.5, 0.8687]], "relaxed_in": "r²SCAN", "starting_structure": "a calculated one from the Alexandria database"}, "ground_state": {"method": "r²SCAN", "program": "dft", "energy_above_hull_meV_per_atom": 29, "magnetic_order": "none"}, "notes_on_the_results": {"notes": ["The free electrons' plasma energy is 3.94 eV (4.4 across c and 2.9 along c). The plasmon is given for light polarised across c, where the crystal conducts best. That polarisation's ε₁ first rises through zero at 1.20 eV, but with an ε₂ of 15 that is too damped to count as a plasmon. The lowest zero that is sharp, or has little loss, is the plasmon at 19.00 eV.", "For light polarised across c, the ε₂ of the transitions between bands is already over 1 at 0.3 eV, the lowest energy that is looked at, so no onset is given. A clear window, in which it stays under 1 just above the plasmon, is looked for only where the plasmon lies under 5 eV.", "At 633 nm, by axis, ε is 3.0 + 18i across c and −7.3 + 13i along c. Depending on the polarisation, it reflects 49% across c and 61% along c, a contrast of 12 points.", "The absorption of a small sphere of it in water has no strong, clear peak between 0.5 and 5 eV, but rises to 48 μm² per μm³ by 5 eV. The sphere's plasmon needs ε₁ near −3.5 and a small ε₂.", "From 1.20 eV to 2.29 eV, ε₁ is negative for one polarisation and positive for another, and that is the widest of several such stretches. But to count as hyperbolic it has to be larger in size than ε₂ in both, and no such range is 0.05 eV wide. Within that stretch it comes nearest at 1.38 eV, where ε is 5.4 + 18i across c and −9.1 + 29i along c."]}, "run_times": {"this_property": ["r²SCAN single point with independent-particle optics (10 atoms, 384 k-points, 192-point k-mesh for the optics, 159 bands, k·p interpolation between the k-points): 1.7 min on 4 vCPUs (AMD EPYC)."]}}